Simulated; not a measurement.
{"material": "amorphous Al₀.₈La₀.₂O₁.₀₉N₀.₂₇ on GaN", "family": "amorphous insulators on GaN and silicon carbide", "design": {"channel": "GaN", "host": "Al", "guest": "La", "share": 0.2, "nitrogen": 0.2}, "what": "one cell of amorphous Al₀.₈La₀.₂O₁.₀₉N₀.₂₇", "formula": "Al40La10N14O54", "method": "Quenched from the melt with the learned potential PET-MAD, which also gave the vibrations, and relaxed with its cell in r²SCAN (our DFT code). The gap with vibrations is from one snapshot, so its difference from the gap at rest is noisy. A gap is at Γ. It passes over one filled level for every 20 anions, and up to as many empty ones that are spread over fewer than ten atoms. Our DFT code is version 0.2.0, and VASP is version 6.6.1, in our patched build r10. PET-MAD gives forces in two ways, as the gradient of its energy and by a quicker direct prediction, which needn't agree with it. This cell was quenched with the gradient, and the glasses in the method's own check against measurements with the direct forces. The optical permittivity is from r²SCAN in VASP.", "check_against_measurements": {"summary": "Barriers for holes were compared with 18 photoemission values from three groups, mostly of simple oxides on GaN. A change of insulator within one group's values was 0.63 eV off, against 1.03 eV for predicting no change, but among the metal oxides alone it was hardly better than predicting no change. Barriers for electrons failed the same check (1.6 eV off, no better than no change), and oxynitrides, the interface's own dipole and the other properties are unchecked.", "properties": {"barrier for holes": {"bar": "missed, with an error in a change of 0.63 eV, where 0.5 was allowed and predicting no change gives 1.03", "least_change_taken_as_resolved": "0.65 eV"}}, "failed": {"barrier for electrons": "an error in a change of 1.63 eV, against a bar of 0.50 and 1.60 for predicting no change"}}, "known_limit": "Against 12 measured cases on GaN and SiC, ten of this method's conduction edges were within about 0.8 eV, as often high as low. MgO's was about 3 eV too low, and that of an oxide of Al and Ti 1.5 eV too high. So a change in the barrier for electrons between insulators was no better than predicting none.", "caveats": ["By our own rule, a cell is partly crystallised if its cations' strongest Bragg peak is over half a perfect crystal's. Glassy ones have 0.15 to 0.4 of it, and some lie between.", "The hybrid's gaps of these glasses can miss those of real films by about 2 eV either way. Silica's is 9.9 eV against a measured 8.9 (Afanas'ev and Stesmans, 2000), and MgO's barriers on GaN are 2.3 eV for holes and 0.1 for electrons, against a measured 1.2 and 2.8 (Supardan and colleagues, 2019)."], "quench_ps": 13.8, "partly_crystallised": false, "density_g_cm3": 3.722, "optical_permittivity_zz": 3.282, "gap_ev": {"r2scan": 3.59, "hse06": 4.491, "dielectric_dependent_pbe0": 5.689, "dielectric_dependent_pbe0_with_vibrations": 5.533}, "cations": {"Al": {"anions_around": 4.125, "median_bond_angstrom": 1.81}, "La": {"anions_around": 6.9, "median_bond_angstrom": 2.564}}, "largest_force_left_ev_angstrom": 0.035, "structure_from_learned_potential": {"lattice_angstrom": [[11.629, 0.0, 0.0], [0.0, 11.629, 0.0], [0.0, 0.0, 11.629]], "sites_fractional": [["O", 0.4281, 0.934, 0.2511], ["O", 0.7701, 0.2811, 0.5758], ["La", 0.1379, 0.6963, 0.3078], ["O", 0.6754, 0.1659, 0.969], ["Al", 0.708, 0.916, 0.1306], ["Al", 0.8067, 0.1505, 0.0322], ["Al", 0.7811, 0.874, 0.7254], ["Al", 0.9724, 0.3173, 0.0668], ["O", 0.5065, 0.1804, 0.1559], ["La", 0.8901, 0.2279, 0.7314], ["O", 0.2213, 0.5225, 0.7472], ["Al", 0.5625, 0.566, 0.5789], ["La", 0.4151, 0.8069, 0.0716], ["N", 0.5845, 0.4066, 0.9848], ["Al", 0.7139, 0.5402, 0.3257], ["Al", 0.5535, 0.94, 0.3394], ["Al", 0.5515, 0.9892, 0.6616], ["O", 0.1502, 0.0967, 0.8385], ["O", 0.682, 0.8981, 0.2771], ["Al", 0.2703, 0.4278, 0.3824], ["O", 0.8216, 0.0143, 0.1015], ["Al", 0.1572, 0.8268, 0.5314], ["O", 0.2004, 0.5734, 0.1597], ["Al", 0.337, 0.5045, 0.1633], ["O", 0.4144, 0.9341, 0.6217], ["O", 0.5311, 0.1256, 0.6014], ["Al", 0.5449, 0.6794, 0.7853], ["La", 0.558, 0.2519, 0.7944], ["O", 0.0693, 0.6983, 0.5267], ["O", 0.9877, 0.3464, 0.4441], ["O", 0.281, 0.1135, 0.1749], ["O", 0.2252, 0.8713, 0.2119], ["O", 0.133, 0.5151, 0.3844], ["Al", 0.9294, 0.5039, 0.8784], ["O", 0.441, 0.5685, 0.8392], ["O", 0.8633, 0.5234, 0.5478], ["N", 0.2933, 0.795, 0.455], ["O", 0.3978, 0.2525, 0.4867], ["O", 0.2738, 0.4336, 0.5344], ["Al", 0.7411, 0.7153, 0.9596], ["Al", 0.0617, 0.5428, 0.1019], ["Al", 0.8246, 0.5756, 0.6853], ["La", 0.0823, 0.4838, 0.5913], ["Al", 0.9738, 0.9493, 0.3768], ["N", 0.0761, 0.5146, 0.9488], ["O", 0.3773, 0.4951, 0.3072], ["O", 0.6028, 0.661, 0.9424], ["O", 0.63, 0.5951, 0.4447], ["Al", 0.4157, 0.0968, 0.2621], ["N", 0.5789, 0.9455, 0.0416], ["Al", 0.9995, 0.7423, 0.6597], ["Al", 0.0675, 0.1236, 0.9618], ["Al", 0.4244, 0.7986, 0.5402], ["N", 0.4499, 0.6727, 0.6396], ["O", 0.2396, 0.7214, 0.8215], ["O", 0.3801, 0.3137, 0.7407], ["O", 0.4846, 0.8151, 0.8428], ["O", 0.6639, 0.6091, 0.6969], ["Al", 0.5925, 0.9109, 0.8881], ["Al", 0.4757, 0.3046, 0.0572], ["O", 0.8113, 0.5862, 0.9433], ["Al", 0.7359, 0.4598, 0.0126], ["O", 0.1197, 0.9198, 0.4146], ["Al", 0.1419, 0.165, 0.6993], ["O", 0.9969, 0.6694, 0.1518], ["O", 0.8437, 0.7497, 0.6569], ["N", 0.0204, 0.1306, 0.6079], ["O", 0.8023, 0.6638, 0.3107], ["O", 0.8444, 0.2505, 0.1398], ["Al", 0.3837, 0.1065, 0.5383], ["O", 0.9365, 0.8626, 0.2527], ["N", 0.1136, 0.2521, 0.0392], ["N", 0.7554, 0.3911, 0.3588], ["Al", 0.2855, 0.9137, 0.3497], ["Al", 0.2276, 0.2641, 0.1531], ["O", 0.8982, 0.9209, 0.5018], ["O", 0.5407, 0.8405, 0.4496], ["Al", 0.8727, 0.7324, 0.1985], ["O", 0.527, 0.4189, 0.5872], ["O", 0.6613, 0.8914, 0.6379], ["N", 0.3362, 0.3661, 0.0856], ["O", 0.8651, 0.9948, 0.7311], ["La", 0.7367, 0.7823, 0.4669], ["Al", 0.8439, 0.3837, 0.4875], ["Al", 0.5084, 0.5435, 0.9733], ["Al", 0.8281, 0.38, 0.2211], ["Al", 0.9744, 0.9842, 0.6261], ["Al", 0.1269, 0.6131, 0.8357], ["Al", 0.3348, 0.6229, 0.7446], ["O", 0.541, 0.0892, 0.3599], ["O", 0.7349, 0.4921, 0.163], ["N", 0.981, 0.426, 0.1865], ["La", 0.2335, 0.3579, 0.8856], ["Al", 0.0606, 0.3973, 0.3174], ["O", 0.7725, 0.7797, 0.0921], ["N", 0.1929, 0.3126, 0.3006], ["Al", 0.3857, 0.3579, 0.5965], ["N", 0.9902, 0.0822, 0.2985], ["N", 0.9913, 0.6167, 0.7537], ["O", 0.7272, 0.8339, 0.8629], ["O", 0.5715, 0.0334, 0.8049], ["O", 0.2942, 0.9361, 0.9935], ["Al", 0.9577, 0.0021, 0.1721], ["La", 0.2674, 0.928, 0.7878], ["O", 0.0973, 0.3077, 0.7375], ["O", 0.8692, 0.3874, 0.9737], ["O", 0.3222, 0.0567, 0.3984], ["Al", 0.5499, 0.1021, 0.0264], ["O", 0.4271, 0.602, 0.0858], ["O", 0.2647, 0.1104, 0.632], ["Al", 0.2153, 0.9865, 0.1121], ["La", 0.121, 0.157, 0.4234], ["La", 0.6044, 0.2631, 0.4523], ["O", 0.0699, 0.0062, 0.0648], ["O", 0.9225, 0.1581, 0.9356], ["O", 0.4524, 0.1937, 0.9472], ["O", 0.8517, 0.4406, 0.7596], ["N", 0.0892, 0.876, 0.6675]]}, "structure_after_r2scan": {"lattice_angstrom": [[11.624, -0.094, 0.242], [-0.094, 11.697, -0.015], [0.242, -0.015, 11.583]], "sites_fractional": [["O", 0.4281, 0.9332, 0.2507], ["O", 0.7658, 0.2812, 0.5825], ["La", 0.1324, 0.6956, 0.3093], ["O", 0.6827, 0.1679, 0.9652], ["Al", 0.7089, 0.9168, 0.126], ["Al", 0.8084, 0.153, 0.0337], ["Al", 0.7798, 0.872, 0.7221], ["Al", 0.9741, 0.321, 0.0658], ["O", 0.5056, 0.1821, 0.1528], ["La", 0.8888, 0.2244, 0.7342], ["O", 0.2211, 0.5256, 0.744], ["Al", 0.5631, 0.5655, 0.5796], ["La", 0.4108, 0.8056, 0.07], ["N", 0.5849, 0.4079, 0.9832], ["Al", 0.7148, 0.5411, 0.3266], ["Al", 0.5528, 0.939, 0.3361], ["Al", 0.5478, 0.9834, 0.662], ["O", 0.1533, 0.0972, 0.8391], ["O", 0.6825, 0.8966, 0.2735], ["Al", 0.2673, 0.4288, 0.3814], ["O", 0.8228, 0.0187, 0.1042], ["Al", 0.1572, 0.827, 0.5321], ["O", 0.1986, 0.5735, 0.159], ["Al", 0.3341, 0.5048, 0.1615], ["O", 0.4116, 0.924, 0.63], ["O", 0.5282, 0.1174, 0.598], ["Al", 0.5447, 0.6799, 0.7866], ["La", 0.5585, 0.2534, 0.7862], ["O", 0.0683, 0.6988, 0.5265], ["O", 0.9851, 0.3458, 0.4495], ["O", 0.2804, 0.1129, 0.1761], ["O", 0.2261, 0.8705, 0.2119], ["O", 0.1321, 0.5139, 0.3878], ["Al", 0.9285, 0.5047, 0.8781], ["O", 0.437, 0.5683, 0.8418], ["O", 0.8634, 0.525, 0.5491], ["N", 0.2942, 0.7954, 0.4551], ["O", 0.4063, 0.252, 0.4818], ["O", 0.2706, 0.4231, 0.533], ["Al", 0.7399, 0.7145, 0.9574], ["Al", 0.0612, 0.5447, 0.1019], ["Al", 0.821, 0.5751, 0.6871], ["La", 0.08, 0.4828, 0.5951], ["Al", 0.9771, 0.9487, 0.3786], ["N", 0.0744, 0.5139, 0.948], ["O", 0.3738, 0.4993, 0.304], ["O", 0.6019, 0.6604, 0.9398], ["O", 0.6307, 0.6003, 0.4444], ["Al", 0.4169, 0.096, 0.2591], ["N", 0.5817, 0.948, 0.0408], ["Al", 0.9973, 0.7409, 0.6616], ["Al", 0.0703, 0.1253, 0.9647], ["Al", 0.4225, 0.795, 0.5405], ["N", 0.4518, 0.6715, 0.6399], ["O", 0.2391, 0.7224, 0.823], ["O", 0.3814, 0.3132, 0.7372], ["O", 0.4855, 0.8136, 0.8461], ["O", 0.6612, 0.6045, 0.6982], ["Al", 0.5936, 0.9108, 0.887], ["Al", 0.4759, 0.3047, 0.0542], ["O", 0.8092, 0.5856, 0.945], ["Al", 0.7339, 0.458, 0.0149], ["O", 0.1212, 0.9175, 0.4142], ["Al", 0.144, 0.1649, 0.701], ["O", 0.9992, 0.673, 0.1488], ["O", 0.8421, 0.7456, 0.6589], ["N", 0.0231, 0.1295, 0.6121], ["O", 0.8033, 0.6646, 0.3064], ["O", 0.8442, 0.251, 0.1431], ["Al", 0.3855, 0.1087, 0.5328], ["O", 0.9345, 0.8654, 0.254], ["N", 0.1151, 0.2539, 0.0411], ["N", 0.7561, 0.3946, 0.3648], ["Al", 0.286, 0.9128, 0.3495], ["Al", 0.2279, 0.2634, 0.1518], ["O", 0.8997, 0.9194, 0.5061], ["O", 0.5406, 0.8437, 0.45], ["Al", 0.8738, 0.7372, 0.1932], ["O", 0.5283, 0.4189, 0.5817], ["O", 0.6606, 0.8884, 0.638], ["N", 0.3364, 0.3671, 0.082], ["O", 0.8623, 0.9939, 0.733], ["La", 0.7356, 0.7856, 0.4624], ["Al", 0.8412, 0.386, 0.4929], ["Al", 0.5075, 0.5422, 0.9723], ["Al", 0.8276, 0.3803, 0.2237], ["Al", 0.9762, 0.9828, 0.6292], ["Al", 0.1257, 0.6148, 0.8352], ["Al", 0.3362, 0.6243, 0.7468], ["O", 0.542, 0.0877, 0.3539], ["O", 0.732, 0.4872, 0.1673], ["N", 0.981, 0.4275, 0.1893], ["La", 0.2333, 0.3632, 0.8843], ["Al", 0.0585, 0.3972, 0.3192], ["O", 0.7764, 0.7823, 0.087], ["N", 0.1912, 0.3145, 0.2995], ["Al", 0.3875, 0.3571, 0.5915], ["N", 0.9917, 0.0827, 0.3039], ["N", 0.9912, 0.6179, 0.7571], ["O", 0.7263, 0.8322, 0.8615], ["O", 0.571, 0.0319, 0.8037], ["O", 0.2939, 0.9366, 0.9927], ["Al", 0.955, 0.007, 0.1763], ["La", 0.264, 0.9279, 0.7891], ["O", 0.0989, 0.3063, 0.7396], ["O", 0.8694, 0.3882, 0.9763], ["O", 0.3227, 0.0567, 0.3976], ["Al", 0.5542, 0.1035, 0.0218], ["O", 0.4256, 0.6039, 0.0856], ["O", 0.2664, 0.1111, 0.6295], ["Al", 0.2143, 0.9866, 0.114], ["La", 0.1229, 0.1587, 0.4233], ["La", 0.6123, 0.2552, 0.4491], ["O", 0.071, 0.009, 0.0677], ["O", 0.9281, 0.1609, 0.9371], ["O", 0.4578, 0.1932, 0.9451], ["O", 0.8536, 0.4408, 0.7595], ["N", 0.0869, 0.8753, 0.6698]]}, "run_times": ["r²SCAN and HSE06 on the channel's crystal in our DFT code (4 atoms): 11 s on 16 vCPUs (Intel Xeon).", "melt and quench of the insulator on the channel with PET-MAD, 10 runs (306 atoms): 1,052 to 4,009 s each on 16 vCPUs (AMD EPYC, Intel Xeon).", "r²SCAN relaxation of the stack in our DFT code, 10 runs (396 atoms): 361 to 1,203 s each on 16 vCPUs (AMD EPYC, Intel Xeon).", "melt, quench and vibrations of the glass with PET-MAD, on its energy's gradient, 6 runs (118 atoms): 2,925 to 10,818 s each on 4 vCPUs (AMD EPYC).", "r²SCAN relaxation of the glass in our DFT code, 6 runs (118 atoms): 113 to 396 s each on 16 vCPUs (AMD EPYC, Intel Xeon).", "levels of the glass in our DFT code, once with HSE06 and twice with dielectric-dependent PBE0, 6 runs (118 atoms): 225 to 606 s each on 16 vCPUs (AMD EPYC, Intel Xeon)."]}